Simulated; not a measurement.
{"material": "R-3m MoB₂(01-12) on P6₃/mmc Dy(0001)", "family": "joints between two conductors", "design": {"substrate": "Dy", "film": "MoB2", "fit": 1}, "method": "One abrupt interface between two stoichiometric slabs in vacuum, at 0 K, with the film strained to the substrate. Indices are on the axes of each space group's standard setting. Each crystal was relaxed beforehand in r²SCAN+rVV10 in VASP. The learned potential PET-MAD ranked its faces and endings, and with D3 chose the arrangement, and but for magnetic metals and some other magnets set the film's thinning and inner displacements and each slab's far face, which DFT holds as they are. r²SCAN+rVV10 in our DFT code (PAW, 480 eV, dipole correction) relaxed up to 6 Å on each side of the interface, and the same atoms of each slab alone, for up to three pairs of endings. The values are those of the pair with the highest work of separation less the cost of its two cuts, which is the potential's less what the bare slabs gain in DFT.", "check_against_measurements": {"summary": "The works were compared with published values for 30 pairs. The 6 pairs of solid elements, whose values rest on estimated surface energies, were 0.27 J/m² off (root mean square), but the 24 of a metal on a carbide, nitride or boride, mostly measured as liquid drops and then raised by 28% (the median by which the solid metals' calculated surface energies exceed their liquids' measured surface tensions), were 1.3 J/m² too high on average, and their differences hardly beat predicting none (1.15 against 1.26 J/m²). The work functions of 41 faces, nearly all of elements, were 0.31 eV off, and 0.11 eV too low on average. Works between other compounds, and the distance, are unchecked. About a fifth of the library was added after this comparison: most of its magnets, ordered alloys and semimetals, every crystal of over 24 atoms, and those with Pr, Nd or a noble gas.", "properties": {"work of separation": {"bar": "missed, with an error in a change of 1.18 J/m², against a bar of 0.45 and 1.44 for predicting no change", "least_change_taken_as_resolved": "1.45 J/m²"}, "contact potential": {"bar": "missed, with an error in a change of 0.41 eV, against a bar of 0.30 and 0.82 for predicting no change", "least_change_taken_as_resolved": "0.45 eV"}}}, "known_limit": "Where our DFT code holds a lanthanide's 4f shell in the core, it uses pslibrary's PAW files with an added f projector. That projector was set by agreement with VASP, so a repeat in VASP isn't wholly independent.", "warnings": ["The 4f electrons of Dy are held in the core, as for a trivalent atom, by pslibrary's PAW files with an added f projector that was set by agreement with VASP.", "Nothing tests how far the two crystals would react in time, or whether this interface could be grown. Other faces, endings or oxygen contents can give very different values."], "substrate": {"formula": "Dy", "space_group": "P6_3/mmc", "lattice_lengths_A": [3.62, 3.62, 5.563], "face": "(0001)", "cells_in_the_ending": 1, "outer_planes_before_relaxing": "Dy, Dy at 2.8 Å", "bare_work_function_eV": 3.35}, "film": {"formula": "MoB2", "space_group": "R-3m", "lattice_lengths_A": [3.009, 3.009, 20.905], "face": "(01-12)", "cells_in_the_ending": 1, "outer_planes_before_relaxing": "Mo, B₂ at 0.5 Å, B₂ at 1.3 Å, Mo at 1.8 Å", "on_the_relaxed_bare_face": "each element's outermost atom lies at a depth of 0.0 Å for Mo and 0.2 Å for B", "note": "The lattice lengths are the unstrained crystal's, and the bare levels the strained film's.", "bare_work_function_eV": 4.27}, "fit": "2 cells of MoB₂(01-12) on 4 of Dy(0001), with [2-1-10] along [1-100], in 45.4 Å² and 80 atoms; the film is strained by +4.2% and +0.8% in the plane and −0.9% along its normal", "values": {"work_of_separation_J_per_m2": 3.83, "shortest_distance_across_A": 2.46, "contact_potential_eV": 0.92}, "standard_errors": {}, "definitions": {"work_of_separation_J_per_m2": "The energy to part the interface into two relaxed slabs, with the film still strained.", "shortest_distance_across_A": "The shortest distance between an atom of the substrate and one of the film.", "contact_potential_eV": "The film's work function less the substrate's, on the bare faces that join."}, "search": ["the learned potential PET-MAD, with D3's dispersion, relaxed 32 placings, and has a work of separation of 3.63 J/m² for this one", "Dy ends, before relaxing and in one cell of its face, in Dy, Dy at 2.8 Å", "MoB₂ ends, before relaxing and in one cell of its face, in Mo, B₂ at 0.5 Å, B₂ at 1.3 Å, Mo at 1.8 Å", "the potential has no spin, and was given Y in place of Dy"], "other_endings": [], "bonding": "shortest distance across 2.46 Å (B–Dy, the film's atom first); contacts within 1.17 times their covalent radii and 0.7 Å of both atoms' shortest: B–Dy 19.8 per nm² at 2.46–2.96 Å, Mo–Dy 11.0 per nm² at 2.89–3.06 Å", "structure": {"cell_A": [[0.0, 6.27, 0.0], [-7.24, 0.0, 0.0], [0.0, 0.0, 38.4]], "symbols": "Dy Dy Dy Dy Dy Dy Dy Dy Dy Dy Dy Dy Dy Dy Dy Dy Dy Dy Dy Dy Mo B B B B Mo Mo B B B B Mo Mo B B B B Mo Mo B B B B Mo Mo B B B B Mo Mo B B B B Mo Mo B B B B Mo Mo B B B B Mo Mo B B B B Mo Mo B B B B Mo", "substrate_atoms": 20, "positions_from_the_learned_potential_A": [[-1.81, 1.03, 6.79], [-3.62, 2.09, 9.54], [-1.81, 1.04, 12.4], [-3.7, 2.11, 15.25], [-1.81, 0.97, 17.81], [-3.62, 4.17, 6.79], [-5.43, 5.22, 9.54], [-3.62, 4.18, 12.4], [-5.39, 5.31, 15.36], [-3.4, 4.11, 18.24], [-5.43, 1.03, 6.79], [-7.24, 2.09, 9.54], [-5.43, 1.04, 12.4], [-7.19, 2.12, 15.21], [-5.57, 0.98, 18.82], [-7.24, 4.17, 6.79], [-1.81, 5.22, 9.54], [-0.0, 4.18, 12.4], [-1.77, 5.12, 15.16], [-6.93, 4.11, 18.36], [-0.25, 0.96, 31.61], [-5.89, 2.53, 31.35], [-2.39, 0.96, 30.89], [-1.67, 2.53, 30.65], [-5.48, 0.96, 30.7], [-3.88, 2.53, 30.02], [-6.93, 2.53, 29.27], [-5.22, 0.96, 28.86], [-1.85, 2.53, 28.72], [-1.03, 0.96, 28.08], [-4.96, 2.53, 28.02], [-3.22, 0.96, 27.57], [-6.29, 0.96, 26.79], [-4.55, 2.53, 26.33], [-1.21, 0.97, 26.26], [-0.39, 5.66, 25.58], [-4.3, 0.96, 25.51], [-2.56, 2.54, 25.05], [-5.63, 5.66, 24.27], [-3.89, 0.96, 23.83], [-0.57, 2.52, 23.76], [-6.99, 0.96, 23.1], [-3.65, 5.67, 22.98], [-1.93, 0.97, 22.56], [-4.97, 0.96, 21.83], [-3.34, 2.52, 21.2], [-7.16, 0.97, 21.26], [-6.41, 5.64, 20.7], [-3.06, 0.97, 20.41], [-1.3, 2.52, 20.25], [-0.25, 4.1, 31.61], [-5.89, 5.66, 31.35], [-2.39, 4.09, 30.89], [-1.67, 5.66, 30.65], [-5.48, 4.1, 30.7], [-3.88, 5.67, 30.02], [-6.93, 5.66, 29.27], [-5.22, 4.1, 28.86], [-1.85, 5.66, 28.72], [-1.03, 4.1, 28.08], [-4.96, 5.66, 28.02], [-3.22, 4.1, 27.57], [-6.29, 4.09, 26.79], [-4.55, 5.67, 26.33], [-1.21, 4.1, 26.26], [-0.39, 2.52, 25.58], [-4.3, 4.1, 25.51], [-2.56, 5.67, 25.05], [-5.63, 2.53, 24.27], [-3.91, 4.1, 23.81], [-0.57, 5.68, 23.76], [-6.97, 4.1, 23.11], [-3.65, 2.53, 22.98], [-1.91, 4.1, 22.61], [-4.97, 4.1, 21.76], [-3.34, 5.67, 21.2], [-7.17, 4.1, 21.26], [-6.41, 2.56, 20.7], [-2.92, 4.1, 20.64], [-1.31, 5.68, 20.25]], "relaxed_positions_A": [[-1.81, 1.03, 6.79], [-3.62, 2.09, 9.54], [-1.81, 1.04, 12.4], [-3.69, 2.08, 15.21], [-1.76, 1.07, 17.67], [-3.62, 4.17, 6.79], [-5.43, 5.22, 9.54], [-3.62, 4.18, 12.4], [-5.4, 5.31, 15.3], [-3.42, 4.2, 18.1], [-5.43, 1.03, 6.79], [-7.24, 2.09, 9.54], [-5.43, 1.04, 12.4], [-7.18, 2.12, 15.11], [-5.5, 1.01, 18.69], [-7.24, 4.17, 6.79], [-1.81, 5.22, 9.54], [0.0, 4.18, 12.4], [-1.77, 5.14, 15.09], [-7.0, 4.15, 18.19], [-0.28, 0.97, 31.48], [-5.92, 2.54, 31.22], [-2.42, 0.97, 30.76], [-1.7, 2.54, 30.52], [-5.52, 0.97, 30.57], [-3.92, 2.54, 29.89], [-6.96, 2.54, 29.14], [-5.25, 0.97, 28.73], [-1.89, 2.54, 28.59], [-1.07, 0.97, 27.95], [-5.0, 2.54, 27.89], [-3.25, 0.98, 27.44], [-6.32, 0.97, 26.66], [-4.59, 2.54, 26.2], [-1.25, 0.98, 26.12], [-0.42, 5.67, 25.45], [-4.33, 0.98, 25.38], [-2.59, 2.55, 24.92], [-5.66, 5.65, 24.15], [-3.91, 0.98, 23.7], [-0.6, 2.54, 23.62], [-7.03, 0.98, 22.98], [-3.67, 5.68, 22.85], [-1.96, 0.97, 22.41], [-4.97, 0.98, 21.7], [-3.36, 2.53, 21.05], [-7.17, 0.98, 21.12], [-6.42, 5.66, 20.63], [-3.08, 0.98, 20.26], [-1.3, 2.53, 20.12], [-0.28, 4.11, 31.48], [-5.92, 5.68, 31.22], [-2.42, 4.11, 30.76], [-1.7, 5.67, 30.52], [-5.52, 4.11, 30.57], [-3.92, 5.68, 29.89], [-6.96, 5.68, 29.14], [-5.25, 4.11, 28.73], [-1.89, 5.68, 28.59], [-1.07, 4.11, 27.95], [-5.0, 5.68, 27.89], [-3.25, 4.11, 27.44], [-6.32, 4.1, 26.66], [-4.59, 5.68, 26.2], [-1.25, 4.12, 26.12], [-0.42, 2.53, 25.45], [-4.33, 4.11, 25.38], [-2.59, 5.68, 24.92], [-5.66, 2.56, 24.15], [-3.92, 4.11, 23.69], [-0.6, 5.68, 23.62], [-7.02, 4.11, 23.0], [-3.67, 2.54, 22.85], [-1.93, 4.12, 22.47], [-4.98, 4.11, 21.62], [-3.36, 5.69, 21.05], [-7.2, 4.12, 21.12], [-6.43, 2.58, 20.64], [-2.92, 4.11, 20.5], [-1.3, 5.71, 20.12]], "largest_force_eV_per_A": 0.026}, "run_times": ["structure search with the learned potential PET-MAD and D3 (80 atoms): 145 s on 16 vCPUs (AMD EPYC).", "r²SCAN+rVV10 relaxation of a slab in our DFT code, 3 runs (20 to 80 atoms): 47 to 155 s each on 16 vCPUs (AMD EPYC).", "r²SCAN+rVV10 single point of a slab in our DFT code, 3 runs (20 to 80 atoms): 53 to 204 s each on 16 vCPUs (AMD EPYC)."]}